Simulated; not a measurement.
{"formula": "Ta4AlC3", "space_group": "P6_3/mmc", "property": "a calculation that gave no result", "of": "the optical frequencies, with the atoms that move in each", "method": {"name": "lattice dynamics at Γ, starting from the crystal as relaxed in rev-vdW-DF2", "program": "VASP 6.6.1", "in_general": "The harmonic frequencies at the zone centre of the primitive cell are calculated in the ground state's own method and magnetic order, for a metal or an insulator. They leave out the longitudinal shift, anharmonicity and the rest of the zone, so they can't show that a crystal is stable. Against 15 or more crystals' measurements, r²SCAN's and HSE06's highest frequency was typically 2 or 3% off, more if soft. Our DFT code gives the force constants, or VASP the forces on displaced atoms, from which our own scripts take them. The scripts impose the crystal's symmetry and the acoustic sum rule, and find the modes.", "caveats": ["Two forms have this group. This is β, with some Ta in trigonal prisms of C, and α is calculated apart."]}, "notes": ["Its times may leave out other runs that it had begun."], "structure": {"cell": {"a": 3.09, "c": 24.627}, "sites": [["Ta", "4f", "1/3", "2/3", 0.0547], ["Ta", "4f", "1/3", "2/3", 0.6594], ["Al", "2c", "1/3", "2/3", 0.25], ["C", "2a", 0, 0, 0], ["C", "4e", 0, 0, 0.1103]], "relaxed_in": "rev-vdW-DF2", "starting_structure": "a calculated one from the Materials Project"}, "notes_on_the_results": {"notes": ["VASP's energy converged, but its forces still moved by over 0.0005 eV/Å between restarts, which our script counted as an unconverged SCF. That test of ours is probably too strict here."]}, "run_times": {"this_calculation": ["VASP, rev-vdW-DF2 forces in one displaced cell for Γ phonons (16 atoms, 512 k-points): 14 min on 16 vCPUs (Intel Xeon).", "VASP, rev-vdW-DF2 forces in one displaced cell for Γ phonons, with its SCF unconverged (16 atoms, 512 k-points): 18 min on 16 vCPUs (AMD EPYC).", "Together these used 8.3 vCPU-hours."]}}